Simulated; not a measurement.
{"formula": "Na2C6O6S2Cl4·2H2O", "space_group": "P2_1/c", "property": "orbital make-up of the electronic states", "method": {"name": "r²SCAN+rVV10, with Löwdin's projections of the states", "program": "our DFT code", "known_error": "In our tests on 61 crystals, our DFT code and VASP agreed within 0.05 eV on a centre and 1 point on a share nine times in ten, but another choice of orbitals often changes a share by 10 to 60% of itself, and typically moves a centre by 0.1 eV, or by 0.3 for an early metal's d and 0.7 for a metal's p."}, "notes": ["Our DFT code projects the states on free atoms' orbitals, made orthogonal by Löwdin's method, and our own script averages over energy, so counts and shares are approximate.", "A shell's centre is the mean energy of the middle 80% of its filled states, over all its element's atoms, and its marks are the means around their 10% and 90% points. Its count includes its share of the bonds, so a formally empty shell has one too.", "What a shell has below the lowest energy that is counted, as in the 2s bands of N, O and F, is left out, so its count can be short.", "Energies are from the valence-band top, and states are counted down to −12 eV. A shell may have gaps between its marks, so its centre is a mean and needn't be a level. Weight in a distant band can pull a mark far out, and the centre too.", "The shares of the highest filled and the lowest empty state are means over any states that are degenerate with them. Those within 0.3 eV can differ, since a flatter band nearby can outweigh that state.", "The rest of the states lies in shells that aren't named, such as most elements' outer s, or in no orbital, as between the atoms. Most metals' empty p shells aren't projected on, so their neighbours' counts and shares take in part of that weight.", "The remaining notes are on the crystal's structure and ground state.", "The gap in r²SCAN+rVV10 is typically 20 to 30% too narrow, by our tests."], "values": {"filled_shells": {"H 1s": {"electrons_per_atom": 0.4, "centre_eV": -7.41, "lower_mark_eV": -8.2, "upper_mark_eV": -4.5}, "C 2p": {"electrons_per_atom": 2.5, "centre_eV": -5.29, "lower_mark_eV": -9.4, "upper_mark_eV": -1.1}, "O 2p": {"electrons_per_atom": 4.9, "centre_eV": -3.7, "lower_mark_eV": -7.4, "upper_mark_eV": -1.5}, "S 3p": {"electrons_per_atom": 1.4, "centre_eV": -6.89, "lower_mark_eV": -8.7, "upper_mark_eV": -5.1}, "Cl 3p": {"electrons_per_atom": 5.0, "centre_eV": -3.39, "lower_mark_eV": -6.7, "upper_mark_eV": -1.2}}, "shares_within_0.3_eV_of_the_valence_band_top_percent": {"C 2p": 51, "Cl 3p": 47, "O 2p": 1, "the rest": 1}, "shares_within_0.3_eV_of_the_conduction_band_bottom_percent": {"C 2p": 79, "O 2p": 7, "Cl 3p": 4, "S 3p": 3, "the rest": 7}, "shares_of_the_highest_filled_state_percent": {"C 2p": 51, "Cl 3p": 47, "O 2p": 1, "the rest": 1}, "shares_of_the_lowest_empty_state_percent": {"C 2p": 78, "O 2p": 7, "Cl 3p": 4, "S 3p": 3, "the rest": 7}}, "structure": {"cell": {"a": 11.457, "b": 5.545, "c": 10.62, "beta": 91.78}, "sites": [["Na", "4e", 0.123, 0.0253, 0.2009], ["H", "4e", 0.107, 0.1344, 0.889], ["H", "4e", 0.1119, 0.5037, 0.2623], ["C", "4e", 0.3761, 0.5086, 0.0122], ["C", "4e", 0.429, 0.1637, 0.4363], ["C", "4e", 0.4491, 0.6754, 0.0745], ["O", "4e", 0.0667, 0.1146, 0.8076], ["O", "4e", 0.1815, 0.2375, 0.5364], ["O", "4e", 0.1802, 0.6141, 0.8978], ["O", "4e", 0.1861, 0.6599, 0.1261], ["S", "4e", 0.2171, 0.5132, 0.0187], ["Cl", "4e", 0.3464, 0.1343, 0.8484], ["Cl", "4e", 0.3968, 0.5949, 0.6652]], "relaxed_in": "r²SCAN+rVV10", "starting_structure": "a measured one from the Crystallography Open Database"}, "ground_state": {"method": "r²SCAN+rVV10", "program": "our DFT code", "energy_above_hull_meV_per_atom": 229, "magnetic_order": "none"}, "run_times": {"this_property": ["Our DFT code, r²SCAN+rVV10 single point with density of states (52 atoms, 45 k-points, 300-point k-mesh for the density of states): 1.9 min on 16 vCPUs (AMD EPYC)."]}}